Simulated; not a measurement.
{"formula": "Rh2Zn2Si", "space_group": "P4/mbm", "property": "optical response and colour of a metal", "method": {"name": "r²SCAN", "program": "dft", "known_error": "In our tests on 21 metals, its reflectance near 633 nm missed the measured one by 4 percentage points in the median, but by 19 to 28 in copper, TiN and AuAl₂, and in an earlier test by 38 in VN."}, "notes": ["The spectrum is that of independent particles, without local fields or spin–orbit coupling. The free electrons' damping isn't calculated, but taken as 0.1 eV. The transitions between bands are smeared by 0.1 eV, and their lifetimes, which would smooth peaks and dips, are left out.", "A reflectance is a flat surface's at normal incidence, and the colour is that of its mirror reflection in daylight. They and ε are means over polarisations. The film is free-standing and has that mean ε, and the sunlight is AM1.5G. The sphere is far smaller than the wavelength, and a value for a range is a mean over photon energy.", "The lowest plasmon is taken as the first energy at which ε₁ rises through zero with an ε₂ under 2, or under 5 if that zero is sharp. The strongest peak of energy loss can lie far higher. Over 8 eV ε₁ often grazes zero, so the plasmon can be many eV wide, and another zero could have counted. Its energy hasn't been tested against measurement."], "values": {"unscreened_plasma_energy_of_free_electrons_eV": 4.97, "least_unscreened_plasma_energy_over_polarisations_eV": 3.77, "polarisation_of_plasmon_and_onset": "along c", "lowest_plasmon_eV": 15.05, "interband_onset_eV": null, "reflectance_percent": {"450 nm": 43, "550 nm": 47, "633 nm": 52, "650 nm": 52}, "permittivity_at_633_nm": {"ε1": 9.0, "ε2": 12}, "interband_ε2": {"0.5 eV": 20, "0.75 eV": 14, "1 eV": 10, "1.25 eV": 5.2, "1.5 eV": 5.1, "2 eV": 13, "3 eV": 13, "5 eV": 9.1}, "colour_CIELAB": {"L*": 74, "a*": 3, "b*": 5, "C*": 6}, "sunlight_absorbed_by_an_opaque_piece_percent": 47, "daylight_through_a_10_nm_film_percent": 33, "width_of_hyperbolic_range_eV": 0.66, "absorption_of_a_small_sphere_in_water_um2_per_um3": {"400 to 700 nm": 18, "700 to 1350 nm": 6.4}, "mean_interband_ε2_from_800_to_2500_nm": 9.8}, "structure": {"cell": {"a": 6.05, "c": 3.971}, "sites": [["Rh", "4g", 0.157, 0.657, 0], ["Zn", "4h", 0.3497, 0.8497, 0.5], ["Si", "2a", 0, 0, 0]], "relaxed_in": "r²SCAN", "starting_structure": "a calculated one from the Alexandria database"}, "ground_state": {"method": "r²SCAN", "program": "dft", "energy_above_hull_meV_per_atom": 107, "magnetic_order": "none"}, "notes_on_the_results": {"notes": ["The free electrons' plasma energy is 4.97 eV (3.8 across c and 6.8 along c). The plasmon is given for light polarised along c, where the crystal conducts best. That polarisation's ε₁ first rises through zero at 2.60 eV, but with an ε₂ of 5.3 that is too damped to count as a plasmon. The lowest zero that is sharp, or has little loss, is the plasmon at 15.05 eV.", "Up to 8 eV, the mean ε₂ of the transitions between bands has a local peak of 16 at 2.8 eV. For light polarised along c, the ε₂ of the transitions between bands is already over 1 at 0.3 eV, the lowest energy that is looked at, so no onset is given. A clear window, in which it stays under 1 just above the plasmon, is looked for only where the plasmon lies under 5 eV.", "At 633 nm, by axis, ε is 17 + 15i across c and −6.7 + 6.2i along c. Depending on the polarisation, it reflects 45% across c and 64% along c, a contrast of 19 points.", "Between 0.5 and 5 eV, a small sphere of it in water absorbs with its most prominent peak at 1.18 eV, where its cross-section for each volume is 11 μm² per μm³ and ε is −0.71 + 7.0i for the polarisation that absorbs most. By 5 eV that cross-section has risen further, to 41. The sphere's plasmon needs ε₁ near −3.5 and a small ε₂.", "From 1.33 eV to 1.99 eV the crystal is hyperbolic: ε₁ is negative for one polarisation and positive for another, and in both larger in size than ε₂. The loss matters least at 1.49 eV, where ε is 10 + 4.9i across c and −15 + 7.6i along c. Its lower end is set by the positive ε₁, and just beyond it ε is 4.8 + 4.9i across c. Its upper end is set by the positive ε₁, and just beyond it ε is 16 + 16i across c."]}, "run_times": {"this_property": ["r²SCAN single point with independent-particle optics (10 atoms, 400 k-points, 200-point k-mesh for the optics, 130 bands, k·p interpolation between the k-points): 60 s on 4 vCPUs (Intel Xeon)."]}}